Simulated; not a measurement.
{"formula": "FePdPt2O6", "space_group": "Cmmm", "property": "altermagnetism and spin splitting", "method": {"name": "r²SCAN+U (U = 2.5 eV on Fe)", "program": "dft", "known_error": "Its classing of a given order agreed with a second analysis for all 137 antiferromagnets in our tests, so it is as sure as the calculated order and structure."}, "notes": ["The values leave out spin–orbit coupling.", "The remaining notes are on the crystal's structure and ground state.", "In our tests on oxides, the gap in r²SCAN with a U missed measured ones by 0.5 eV on average, and was about as often too wide as too narrow.", "r²SCAN+U can choose the wrong magnetic order, or give one to a crystal that really has none."], "values": {"is_altermagnet": false, "largest_spin_moment_within_a_sphere_μB": 3.54}, "structure": {"cell": {"a": 7.1, "b": 10.017, "c": 3.155}, "sites": [["Fe", "2a", 0, 0, 0], ["Pd", "2b", 0.5, 0, 0], ["Pt", "4f", 0.25, 0.25, 0.5], ["O", "4j", 0, 0.151, 0.5], ["O", "8p", 0.2113, 0.372, 0]], "relaxed_in": "r²SCAN+U (U = 2.5 eV on Fe)", "starting_structure": "a calculated one from the Open Quantum Materials Database"}, "ground_state": {"method": "r²SCAN+U", "program": "dft", "energy_above_hull_meV_per_atom": 8, "magnetic_order": "antiferromagnetic"}, "notes_on_the_results": {"notes": ["In the calculated order, spins are opposed in all of the Fe–Fe pairs at 3.15 Å. The real crystal's pattern can be another.", "It isn't an altermagnet, since a translation takes one spin's atoms to the other's, which makes the two spins' bands the same at every k-point. None of the orders that were searched is one."]}}